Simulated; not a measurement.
{"formula": "Sr2PdBi2", "space_group": "C2/m", "property": "band gap", "method": {"name": "HSE06, without phonons or spin–orbit coupling", "program": "dft", "known_error": "In our tests HSE06 closed several narrow gaps, of up to 0.3 eV, and an optical one of 0.75 eV. A zero can also be false where the real crystal has a lower symmetry."}, "structure": {"cell": {"a": 11.847, "b": 4.802, "c": 12.067, "beta": 118.08}, "sites": [["Sr", "4i", 0.0061, 0, 0.3385], ["Sr", "4i", 0.1802, 0, 0.1172], ["Pd", "4i", 0.2835, 0, 0.6551], ["Bi", "4i", 0.3418, 0, 0.4422], ["Bi", "4i", 0.4761, 0, 0.1284]], "relaxed_in": "r²SCAN+rVV10", "starting_structure": "a calculated one from the Alexandria database"}, "values": {"band_gap_eV": 0.0, "band_gap_with_spin_orbit_eV": null}, "ground_state": {"method": "r²SCAN+rVV10", "program": "dft", "energy_above_hull_meV_per_atom": 41, "band_gap_eV": 0.0, "band_gap_with_spin_orbit_eV": 0.0, "magnetic_order": "none"}, "notes_on_the_results": {"notes": ["HSE06 with spin–orbit coupling wasn't run, since so plain a metal would have no gap with it either."]}, "run_times": {"this_property": ["HSE06 single point with band energies (10 atoms, 64 k-points, bands at 11 k-points): 43 s on 16 vCPUs (AMD EPYC)."]}}